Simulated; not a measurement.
{"formula": "SrB2S4", "space_group": "P2_1/c", "property": "point defect", "of": {"defect": "B on S's site", "site": ["S", "4e", 0.4724, 0.1957, 0.0609]}, "method": {"name": "r²SCAN supercell at one k-point, searched from several starting structures in PBEsol, corrected for its size, and set against HSE06's band edges", "program": "VASP 6.6.1, with our DFT code for the band edges and the permittivity, and pydefect 0.10.1 for the correction", "known_error": "This sort of defect wasn't checked systematically, but donors' levels deeper than 0.1 eV were 0.4 eV from measured ones on average, and anion vacancies' 0.6 eV; formation energies were 0.5 eV off for Schottky and Frenkel pairs, nearly all in halides, and a like calculation of neutral oxygen vacancies was 0.8 eV off."}, "notes": ["The remaining notes are on the crystal's structure and ground state.", "The gap in r²SCAN is typically 20 to 30% too narrow, by our tests."], "caution": "Some of these results are doubtful; see the notes after them.", "values": {"host_band_gap_eV": 3.83, "stable_charges": [3, 2, 1, -1, -2], "further_charges_may_be_stable": true, "transition_levels": [{"charges": "+3/+2", "above_valence_band_eV": 0.12, "below_conduction_band_eV": 3.71}, {"charges": "+2/+1", "above_valence_band_eV": 0.39, "below_conduction_band_eV": 3.43}, {"charges": "+1/-1", "above_valence_band_eV": 2.25, "below_conduction_band_eV": 1.58}, {"charges": "-1/-2", "above_valence_band_eV": 2.81, "below_conduction_band_eV": 1.02}], "formation_energy_with_fermi_level_at_valence_band_top_eV": {"+3": 0.8, "+2": 0.92, "+1": 1.31, "0": 3.67, "-1": 5.8, "-2": 8.61, "-3": 12.52}, "formation_energy_with_fermi_level_in_mid_gap_eV": 3.22, "growth_for_these_energies": {"favours_the_defect": "most", "chemical_potentials_from_elements_at_0_K_eV": {"B": -0.24, "S": -0.73}, "in_equilibrium_with": ["solid Sr₃B₂S₆ from the Materials Project", "solid B₆S from our own calculations"]}, "opposite_growth": {"chemical_potentials_from_elements_at_0_K_eV": {"B": -1.24, "S": -0.07}, "in_equilibrium_with": ["solid Sr₃B₂S₆ from the Materials Project", "solid BS₂"], "adds_to_formation_energy_eV": 1.66}, "unpaired_electrons": {"+3": 0, "+2": 1, "+1": 0, "-1": 0, "-2": 1}, "capture_of_a_carrier": {"charge_before": -1, "captures": "hole", "zero_phonon_line_eV": 2.13, "relaxation_energy_eV": 0.54, "mean_phonon_energy_meV": 57, "huang_rhys_factor": null, "classical_barrier_to_nonradiative_capture_eV": 1.19, "emission_peak_if_radiative_eV": 1.6, "emission_width_at_300_K_eV": 0.46}}, "structure": {"cell": {"a": 6.512, "b": 14.204, "c": 6.12, "beta": 109.98}, "sites": [["Sr", "4e", 0.1889, 0.1032, 0.3043], ["B", "4e", 0.2709, 0.7278, 0.8202], ["B", "4e", 0.4657, 0.5839, 0.5689], ["S", "4e", 0.0857, 0.7389, 0.0062], ["S", "4e", 0.2673, 0.0075, 0.8563], ["S", "4e", 0.3708, 0.5998, 0.8301], ["S", "4e", 0.4724, 0.1957, 0.0609]], "relaxed_in": "r²SCAN", "starting_structure": "a measured one from the Crystallography Open Database"}, "ground_state": {"method": "r²SCAN", "program": "our DFT code", "energy_above_hull_meV_per_atom": 0, "magnetic_order": "none"}, "notes_on_the_results": {"notes": ["Charges from +3 to −3 were calculated, in a supercell of 84 atoms whose images lie 10.3 Å apart. There, at one mean-value k-point, away from Γ, VASP relaxed 24 defect structures with PBEsol, and then, with r²SCAN, the best at each charge that the defect held. A relaxation stops, often at its first step in the second functional, once it is predicted to gain under 4 meV more in the first or 8 meV in the second, and that gain is counted. One that runs out of steps may have up to 50 meV left. The size correction (after Kumagai and Oba) uses a static permittivity of 8.4 to 10.9 by axis. Of three sites it is on the one that is lowest at a charge of −3, by 0.11 and 0.88 eV in PBEsol. Its other charges were started only there, and on another site its levels may differ. Of the four sites that S has, only three were calculated.", "Aligned by the mean electrostatic potential, HSE06's valence-band top lies 0.42 eV below r²SCAN's, and its conduction-band bottom 0.27 eV above r²SCAN's, whose gap is 3.13 eV with the supercell's settings. Unless it is said below, a deep level stays put while those edges move, so its depth changes by that edge's shift.", "The level (+1/−1) takes more than one electron at once (negative U), and there the charge 0 lies 0.12 eV higher.", "At a charge of −2, with one unpaired electron and 61% of the atoms' spin on one B, it has 2 B at 1.57 to 1.67 Å, where S had 2 B at 1.88 to 1.92 Å. At a charge of −1, it has 2 B at 1.55 to 1.65 Å, where S had 2 B at 1.88 to 1.92 Å, and lies 0.5 Å off the site. At a charge of +1, it has 2 B at 1.64 to 1.66 Å and 1 S at 1.82 Å, where S had 2 B at 1.88 to 1.92 Å, and lies 0.7 Å off the site, and one S atom has moved 1.6 Å towards the defect's site. At a charge of +2, with one unpaired electron and 56% of the atoms' spin on two B, it has 2 B at 1.68 to 1.77 Å and 1 S at 1.74 Å, where S had 2 B at 1.88 to 1.92 Å, and lies 0.5 Å off the site, and one S atom has moved 1.7 Å towards the defect's site. At a charge of +3, it has 2 B at 1.69 to 2.04 Å and 2 S at 1.75 to 1.91 Å, where S had 2 B at 1.88 to 1.92 Å, and lies 0.5 Å off the site, and one S atom has moved 2.0 Å towards the defect's site.", "At a charge of −1 the defect can capture a hole from the valence-band top, which frees 2.13 eV. The atoms then move, by 6.1 amu^½ Å in mass-weighted distance, and give 0.54 eV to phonons, so the emission peaks at 1.60 eV. Of that relaxation, 0.16 eV is the correction for the cell's size, mostly for the ions' polarisation beyond it. The motion and its forces are only those within the cell. By the forces that set off that motion, the phonons' mean energy is 57 meV, and so the Huang–Rhys factor is 9.4. That makes the band 0.41 eV wide at half its height in the cold, and 0.46 eV at 300 K. The two states' parabolas cross 1.2 eV up, which is the classical barrier to capture without light. Any error in HSE06's gap passes into these energies. This capture is at the level (0/−1), 2.13 eV above the valence-band top and 1.70 eV below the conduction-band bottom. That isn't among the levels above, since the state at a charge of 0 misses being stable by 0.12 eV where it comes nearest. In that state, with one unpaired electron and 64% of the atoms' spin on two B, it has 2 B at 1.60 Å, where S had 2 B at 1.88 to 1.92 Å, and lies 0.9 Å off the site. Stiff modes rule the phonons' mean energy, and far softer ones the atoms' motion, so that Huang–Rhys factor can't be trusted. In our tests in GaN, this method's emission peaks were 0.15 to 0.9 eV too low.", "That near the valence-band top, and at so high a charge, (+3/+2) may not lie in the gap at all, given the error of the correction for the cell's size.", "A separate search, for the crystal's doping limits, found this defect lower, with a formation energy at the valence-band top of 1.15 eV at a charge of +1 and 5.63 eV at −1, though perhaps on another site. So a stable charge or a level may be missing or wrong here.", "The size correction reaches 1.6 eV, so the energy at a charge of −3 is less sure. The level (+3/+2) lies inside r²SCAN's own valence band, and would leave the gap if it moved with that edge to HSE06's. The level (+2/+1) lies inside r²SCAN's own valence band, and would leave the gap if it moved with that edge to HSE06's. No charge more positive than +3 was calculated, though it may reach one, so a level may be missing, and the formation energy too high. Only the nearest neighbours are listed, so longer bonds may be left out. HSE06 often makes so wide a gap too narrow, by a few tenths of an eV or, in the widest, by over 2 eV, so levels may lie further from one edge or both than is given, and one just inside the true gap may be missed. The edges' error also passes into the formation energies of charged states, and of those with a shallow or localised carrier."]}, "run_times": {"this_property": ["Our DFT code, r²SCAN single point (28 atoms, 20 k-points): 17 s on 4 vCPUs (AMD EPYC).", "Our DFT code, HSE06 single point with band energies (28 atoms, 12 k-points, bands at 1 k-point): 1.8 min on 16 vCPUs (AMD EPYC).", "Our DFT code, r²SCAN single point with band energies (28 atoms, 40 k-points, bands at 4 k-points): 12 s on 16 vCPUs (AMD EPYC).", "Our DFT code, r²SCAN DFPT Γ-point phonons, permittivity and Born charges with their ground state (28 atoms, 20 k-points, 80-point k-mesh for the density and further k-points of its own for the field's response): 2.5 min on 16 vCPUs (AMD EPYC).", "pydefect, finite-size charge corrections, 28 runs: 2 to 4 s each on 4 vCPUs, summing to 84 s.", "Its runs, timed or not, include those on the perfect crystal, and any on an element, but not those behind its hull of competing phases."]}}